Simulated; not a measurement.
{"series": "A molecule breaks one of a surface atom's bonds (the etchant: Cl₂; the proton's relay: none; the atom's end groups: Cl₃; the atom's bonds to the solid: 1; the earlier steps: 2 × Cl₂; the kind of bond: one to the solid)", "what_changes": "the surface and its site", "about": "These values are gathered from the members' own records, and the series may have further members that aren't given here. A pair of members is compared in the methods that have both. The methods disagree on it if two put it in opposite orders, each by more than any stated margin, and it's otherwise too close to tell if one is within that margin. Signs are counted likewise. A percentage is null where the mean size is within the margin. Agreement between methods doesn't show that they're right.", "quantities": [{"quantity": "the reaction energy, in eV", "methods_and_checks": ["Plane-wave PAW DFT on slabs in the DFT code, with no zero-point terms. A learned potential proposed the structures, r²SCAN+rVV10 converged them, and any other method is a single point on those. Where 17 saddles from the same search were set against experiments, mostly for small molecules on silicon and metals, r²SCAN+rVV10's energy from the gas was off by 0.38 eV on average (70% of their mean size), and too low in 16. Against seven measured activation energies of eliminations from silanes, halodisilanes and germanes in the gas, r²SCAN+rVV10 with zero-point terms was off by 0.18 eV on average (8%), and missed our mark on the changes between like reactions (0.28 eV off, or about 100% of their mean size). On those molecules ωB97M-V (7%) and CCSD(T) (5%) met our marks. The highest step of one atom's removal didn't predict the measured activation energies of eight whole etches of Si and SiO₂, and missed our mark. Three of those, all by halogens or their atoms, had a stage for which no path to a stable product was found, and the other five were off by 0.8 eV on average (about 80%). RPBE has no dispersion term, so can put a state that dispersion binds, as it does a large adsorbed molecule, far too high. The methods' agreement is therefore also counted without it."], "members": [{"member": "Ge(100)-(2×1), with one Cl on each dimer atom; site 1; (*Ge)GeCl₃; bond to *Ge (a back bond)", "note": "Its own record lists a doubt. Earlier steps left its group in a pit, and the value includes the relief of any strain there. Its layer is crowded, and the value includes that strain or its relief.", "r²SCAN+rVV10": -3.1, "HSE06-D3(BJ)": -2.92, "rev-vdW-DF2": -2.78, "RPBE": -3.9, "ωB97M-V": -3.0}, {"member": "Si(100)-(2×1), with one Cl on each dimer atom; site 1; (*Si)SiCl₃; bond to *Si (a back bond)", "note": "Its own record lists a doubt. A search for the etchant's first reaction there has a record of its own. Earlier steps left its group in a pit, and the value includes the relief of any strain there. Its layer is crowded, and the value includes that strain or its relief.", "r²SCAN+rVV10": -4.52, "HSE06-D3(BJ)": -4.21, "rev-vdW-DF2": -4.13, "RPBE": -5.25, "ωB97M-V": -4.33}, {"member": "Si₀.₅Ge₀.₅(100)-(2×1), with one Cl on each dimer atom; site 1; (*Si)SiCl₃; bond to *Si (a back bond)", "note": "Its own record lists a doubt. A search for the etchant's first reaction there has a record of its own. Earlier steps left its group in a pit, and the value includes the relief of any strain there. Its layer is crowded, and the value includes that strain or its relief.", "r²SCAN+rVV10": -4.55, "HSE06-D3(BJ)": -4.26, "rev-vdW-DF2": -4.17, "RPBE": -5.31, "ωB97M-V": -4.35}, {"member": "Si₀.₅Ge₀.₅(100)-(2×1), with one Cl on each dimer atom; site 2; (*Si)GeCl₃; bond to *Si (a back bond)", "note": "Its own record lists a doubt. Earlier steps left its group in a pit, and the value includes the relief of any strain there. Its layer is crowded, and the value includes that strain or its relief.", "r²SCAN+rVV10": -3.62, "HSE06-D3(BJ)": -3.41, "rev-vdW-DF2": -3.29, "RPBE": -4.44, "ωB97M-V": -3.49}], "agreement": {"margin": 0.03, "all methods but RPBE": {"on_each_member's_sign": {"agree": 4, "disagree": 0}, "on_each_pair's_order": {"agree": 5, "disagree": 0, "too_close_to_tell": 1}}, "all methods": {"on_each_member's_sign": {"agree": 4, "disagree": 0}, "on_each_pair's_order": {"agree": 5, "disagree": 0, "too_close_to_tell": 1}}, "HSE06-D3(BJ) against r²SCAN+rVV10": {"on_each_member's_sign": {"agree": 4, "disagree": 0}, "on_each_pair's_order": {"agree": 5, "disagree": 0, "too_close_to_tell": 1}, "mean_difference": 0.247, "mean_absolute_difference_as_percent_of_the_mean_size": 6.3, "mean_absolute_difference_in_changes_between_members_as_percent_of_their_mean_size": 9.0}, "rev-vdW-DF2 against r²SCAN+rVV10": {"on_each_member's_sign": {"agree": 4, "disagree": 0}, "on_each_pair's_order": {"agree": 5, "disagree": 0, "too_close_to_tell": 1}, "mean_difference": 0.355, "mean_absolute_difference_as_percent_of_the_mean_size": 9.0, "mean_absolute_difference_in_changes_between_members_as_percent_of_their_mean_size": 5.0}, "ωB97M-V against r²SCAN+rVV10": {"on_each_member's_sign": {"agree": 4, "disagree": 0}, "on_each_pair's_order": {"agree": 5, "disagree": 0, "too_close_to_tell": 1}, "mean_difference": 0.155, "mean_absolute_difference_as_percent_of_the_mean_size": 3.9, "mean_absolute_difference_in_changes_between_members_as_percent_of_their_mean_size": 6.9}, "RPBE against r²SCAN+rVV10": {"on_each_member's_sign": {"agree": 4, "disagree": 0}, "on_each_pair's_order": {"agree": 5, "disagree": 0, "too_close_to_tell": 1}, "mean_difference": -0.778, "mean_absolute_difference_as_percent_of_the_mean_size": 19.7, "mean_absolute_difference_in_changes_between_members_as_percent_of_their_mean_size": 5.9}}}]}